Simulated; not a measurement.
{"material": "amorphous Nb₅₉Ti₁₈Ba₁₃Si₁₀ oxide", "nominal_atomic_percent": {"Ba": 4.11, "Nb": 18.64, "O": 68.4, "Si": 3.16, "Ti": 5.69}, "how_its_cells_were_made": "The learned potential PET-MAD-S 1.6 cooled 6 melts of about 99 atoms (starting temperature 3300 to 3700 K) at 72 to 82 K/ps, with its pressure corrected to DFT's, to 45% of their starting temperature, and then to 300 K in a few ps. VASP, in r²SCAN+rVV10 without spin, then relaxed each glass's atoms and volume at 0 K. Springs kept the hot anions from pairing. So fast a quench leaves more disorder than a real glass has, and the composition may really crystallise or unmix.", "cell": "Number 2 of 6. One cell's values scatter about the glass's.", "atoms_in_the_cell": {"Ba": 4, "Nb": 18, "O": 67, "Si": 3, "Ti": 6}, "structure": {"method": "A learned potential's quench, last relaxed in r²SCAN+rVV10 by our DFT code.", "cubic_cell_side_angstrom": 11.024, "positions_angstrom": {"Ba": [[10.85, 10.94, 6.4], [3.31, 5.28, 8.57], [2.87, 6.22, 2.83], [6.76, 3.74, 1.6]], "Nb": [[7.04, 0.74, 6.04], [3.65, 1.01, 7.07], [8.33, 1.9, 9.5], [7.34, 5.37, 8.62], [5.54, 4.27, 5.44], [5.92, 9.62, 2.67], [7.92, 9.19, 8.67], [9.18, 9.95, 0.8], [10.58, 5.38, 9.02], [3.39, 9.13, 9.39], [0.95, 2.43, 9.08], [2.41, 2.35, 0.68], [7.91, 8.67, 5.08], [3.51, 2.27, 3.57], [0.58, 6.87, 5.86], [5.35, 0.36, 10.44], [4.26, 7.75, 6.13], [0.27, 8.45, 8.88]], "O": [[3.96, 10.98, 8.97], [1.76, 1.31, 7.82], [8.86, 3.83, 4.53], [3.73, 7.82, 7.99], [9.68, 5.22, 1.44], [8.91, 2.97, 0.18], [7.8, 1.05, 7.95], [3.37, 9.73, 6.26], [7.76, 10.16, 1.94], [10.89, 8.35, 6.8], [0.1, 9.44, 10.78], [2.37, 6.66, 5.89], [7.43, 3.52, 8.95], [10.61, 10.64, 2.08], [7.11, 4.91, 6.64], [7.97, 9.82, 6.74], [8.69, 5.56, 9.99], [2.46, 3.37, 10.11], [3.99, 1.54, 0.28], [1.63, 9.59, 8.41], [1.96, 7.85, 10.24], [2.73, 10.01, 0.06], [5.14, 8.15, 1.86], [6.11, 4.92, 3.93], [10.53, 6.99, 10.16], [7.0, 8.23, 3.55], [6.34, 2.45, 5.59], [4.77, 8.32, 10.29], [8.84, 1.38, 5.5], [1.01, 1.41, 10.73], [9.29, 5.2, 7.66], [0.02, 1.95, 4.37], [6.87, 10.56, 4.57], [3.73, 3.73, 4.74], [9.54, 9.32, 4.37], [4.7, 5.81, 6.3], [5.4, 0.31, 6.88], [5.85, 5.85, 9.56], [6.0, 8.23, 6.03], [1.45, 8.42, 1.89], [2.95, 3.55, 2.11], [0.85, 4.12, 8.15], [0.79, 6.6, 8.14], [5.57, 10.54, 0.96], [3.11, 1.03, 5.18], [8.84, 0.3, 10.59], [9.72, 8.13, 1.77], [5.14, 2.09, 2.99], [7.66, 7.45, 8.25], [0.24, 3.0, 1.62], [9.79, 9.61, 8.64], [2.0, 1.26, 2.49], [10.78, 5.22, 5.71], [8.39, 8.58, 10.64], [1.22, 9.92, 4.23], [6.47, 10.17, 9.34], [0.03, 4.18, 10.46], [3.72, 8.21, 4.32], [6.54, 1.74, 10.51], [4.12, 2.69, 7.36], [10.13, 2.11, 8.76], [8.65, 6.91, 5.36], [4.5, 5.69, 0.86], [9.17, 1.86, 2.8], [0.4, 7.3, 4.01], [7.26, 6.48, 0.97], [4.41, 10.53, 3.35]], "Si": [[10.14, 3.82, 0.76], [9.41, 2.32, 4.33], [1.53, 8.98, 0.4]], "Ti": [[11.02, 8.88, 3.18], [8.89, 5.17, 5.78], [5.54, 6.95, 0.39], [3.05, 9.97, 4.51], [9.02, 6.81, 0.6], [0.06, 1.37, 2.59]]}}, "density": {"method": "The volume that VASP's r²SCAN+rVV10 gave after the learned potential's quench.", "known_error": "It was 4% from the measured density (root mean square) in 45 oxide glasses and dense films.", "g_per_cm3": 4.54}, "thermal_conductivity": {"method": "Calculated by the harmonic theory of Allen and Feldman, in r²SCAN+rVV10 without spin, by our plane-wave PAW DFT code. That relaxed the cell's atoms again at its volume, to 0.003 eV/Å, and found its force constants by perturbation theory, at 500 eV and Γ. They were interpolated to 4×4×4 wavevectors, with the long-ranged forces of the Born charges. A mode's diffusivity sums its couplings to the others by the heat flux, and we gave that sum's delta function a Gaussian's standard deviation of 1.1 meV, which is four spacings of the lower half of the modes. The modes have Bose–Einstein statistics, and the structure is frozen at every temperature. Anharmonicity, the long free paths of sound waves, any electrons' heat and a film's interfaces are left out.", "known_error": "It usually reads low, and it failed its check on films. For about 55 bulk oxide glasses at room temperature, it gave a median 0.8 of the measured value, and 0.65 to 1.1 for eight in ten. About a quarter of those were measured as diffusivities, which we multiplied by our own heat capacities. For 19 oxide and nitride films the median was 0.8 too, but that range was 0.5 to 1.6, and it predicted the changes between one laboratory's films no better than assuming none. In–Zn and In–Ga–Zn oxides read 0.45 to 0.75, and no oxide of Hf or Zr could be checked. Other temperatures are nearly unchecked, and the cold values can be much lower still, as Si₃N₄'s was at 100 K.", "at_300_k_w_per_m_k": 0.837, "along_x_y_and_z_at_300_k_w_per_m_k": [0.857, 0.817, 0.837], "by_temperature_w_per_m_k": {"100 K": 0.414, "150 K": 0.576, "200 K": 0.692, "250 K": 0.776, "300 K": 0.837, "400 K": 0.917, "500 K": 0.963, "600 K": 0.992}}, "dielectric_response": {"method": "Perturbation theory in r²SCAN+rVV10 by our DFT code, on a shifted 2×2×2 mesh, with the ions' part from the harmonic modes at Γ. One soft mode can dominate that part in a cell.", "known_error": "These weren't themselves checked against measurements. In 356 oxide cells both constants were a median 2% above those of a method in VASP, whose static constant erred by about 25% against measured oxides. That one was 1.6 to 1.8 times too high for five of nine films with much La or Zr, and only 0.4 to 0.6 of the four highest measured constants, those of Nb₂O₅, SrTa₂O₆, LaLuO₃ and a bismuth borate.", "electronic_dielectric_constant": 4.5, "static_dielectric_constant": 26.6, "mean_born_charges_e": {"Ba": 2.94, "Nb": 6.22, "O": -2.47, "Si": 3.55, "Ti": 5.13}}, "run_times": ["r²SCAN+rVV10 relaxation, perturbation theory with a field and Allen–Feldman sums in our DFT code (98 atoms): 575 s on 16 vCPUs (AMD EPYC)."]}